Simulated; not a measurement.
{"formula": "NiCo2Se4", "space_group": "C2/m", "property": "band gap", "method": {"name": "HSE06, without phonons or spin–orbit coupling", "program": "dft", "known_error": "In our tests HSE06 left no gap in two magnets that are measured to have one of about 1 eV or more."}, "notes": ["The calculation keeps the crystal's symmetry, so it could miss a gap that needs orbitals or charges to order, or atoms to pair.", "The remaining notes are on the crystal's structure and ground state.", "A real form can lie above another if it is made at high pressure or temperature. DFT can also misrank two forms, as r²SCAN puts rutile above anatase, and hcp Co above bcc.", "Without a U, r²SCAN can turn an insulating sulfide or selenide with moments into a metal, as r²SCAN did GaV₄S₈ in our tests, though most such metals had no gap in HSE06 either.", "r²SCAN can give a metal moments that are too large, or that the real one lacks, and can choose the wrong order."], "values": {"band_gap_eV": 0.0}, "structure": {"cell": {"a": 12.308, "b": 3.555, "c": 6.126, "beta": 119.36}, "sites": [["Ni", "2a", 0, 0, 0], ["Co", "4i", 0.2584, 0, 0.2726], ["Se", "4i", 0.1308, 0, 0.4615], ["Se", "4i", 0.364, 0, 0.0274]], "relaxed_in": "r²SCAN", "starting_structure": "a calculated one from the Materials Project"}, "ground_state": {"method": "r²SCAN", "program": "dft", "energy_above_hull_meV_per_atom": 53, "band_gap_eV": 0.0, "magnetic_order": "antiferromagnetic"}, "notes_on_the_results": {"notes": ["The remaining notes are on the crystal's structure and ground state.", "The crystal lies 53 meV per atom above another structure of this formula, one built by analogy with a form of NiCo₂S₄, in space group Fd-3m."]}, "run_times": {"this_property": ["HSE06 single point with band energies, 2 runs (14 atoms, 72 k-points, bands at 9 k-points, spin-polarised): 16 to 45 min each on 16 vCPUs.", "PBEsol+U single point, 6 runs (14 atoms, 12 k-points, spin-polarised): 19 to 51 s each on 4 vCPUs (Intel Xeon), summing to 3.5 min.", "PBEsol+U search for the lowest filling of the orbitals (14 atoms, 12 k-points, spin-polarised, light settings): 3.2 min on 4 vCPUs (Intel Xeon).", "Together these used 17 vCPU-hours."]}}